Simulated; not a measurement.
{"formula": "MgRuSn", "space_group": "P4/nmm", "property": "Mössbauer parameters", "of": {"nucleus": "99Ru"}, "method": {"name": "r²SCAN", "program": "dft", "known_error": "In our tests its isomer shifts missed 11 measured ones by 0.06 mm/s on average, of a range of 1.9."}, "notes": ["The parameters are for atoms at rest. Velocities are for the γ ray of 89.4 keV. The coupling is eQVzz, for the excited level's tabulated quadrupole moment Q of +231 mb (Stone, IAEA, INDC(NDS)-0833, 2021).", "The isomer shift is against Ru metal, from the density at the nucleus by a straight line that is fitted to the measured shifts of 11 sites. Four of those are complex ions, which we calculated in salts of our own choice. We haven't compared this nucleus's calculated couplings with measured ones.", "Spin–orbit coupling is left out, which can move the gradients at and beside Sn. In our tests it moved some heavy elements' by next to nothing, and Bi's in Bi₂Se₃ by over half."], "values": {"sites": {"Ru": {"isomer_shift_mm_per_s": -0.54, "quadrupole_coupling_mm_per_s": 0.35, "Vzz_1e21_V_per_m2": 4.56, "asymmetry": 0, "Vzz_axis": "along c"}}}, "structure": {"origin_choice": 2, "cell": {"a": 4.362, "c": 6.27}, "sites": [["Mg", "2c", 0.25, 0.25, 0.2772], ["Ru", "2a", 0.75, 0.25, 0], ["Sn", "2c", 0.25, 0.25, 0.7553]], "relaxed_in": "r²SCAN", "starting_structure": "a calculated one from the Open Quantum Materials Database"}, "ground_state": {"method": "r²SCAN", "program": "dft", "energy_above_hull_meV_per_atom": 0, "magnetic_order": "none"}, "notes_on_the_results": {"notes": ["By Löwdin's projections, Ru's d orbitals hold 7.78 electrons, and dxy + dx²−y² − (dxz + dyz)/2 − dz² is −0.24, with z along the axis of Vzz. These counts move charge from anions to cations, so they compare only between sites with like neighbours, and to about 0.03 electron. A positive imbalance makes Vzz more positive, but uneven p orbitals, which aren't counted, often outweigh it."]}, "run_times": {"this_property": ["r²SCAN single point with electric field gradients (6 atoms, 3,380 k-points): 9 s on 16 vCPUs (AMD EPYC).", "r²SCAN single point with electric field gradients (6 atoms, 1,536 k-points): 18 s on 4 vCPUs (AMD EPYC).", "r²SCAN single point (6 atoms, 720 k-points): 13 s on 4 vCPUs (AMD EPYC).", "Together these used 4.5 vCPU-minutes."]}}